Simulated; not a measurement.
{"fragment": "CHOH", "formula": "CH2O", "covered_by": "Cl*, 8 in the cell, or 7.2 a nm²", "face": "Mo(321)", "about": "Part of a network of reactions for the thermal atomic layer deposition of Mo on itself. The slab was cut from the crystal at rev-vdW-DF2's lattice (a = 3.149 Å), and is 8.2 Å thick, with its lowest 45% of atoms held. It has narrow (110) terraces, between close-packed steps. In rev-vdW-DF2's tests of this slab with Cl, CO and an adatom, a finer k-mesh than the energies' moved an energy of adsorption by up to 0.02 eV (0.9%), a wider cell (where the site was the same) by 0.010 eV (0.5%), and more held layers by 0.007 eV (0.4%), where the percentages are of those energies' mean size.", "method": "Plane-wave PAW DFT in our DFT code. rev-vdW-DF2 made the structures and vibrations, from starts that learned potentials proposed, and r²SCAN+rVV10, optB88-vdW and RPBE are single points on those structures. optB88-vdW is close kin to rev-vdW-DF2, so their agreement shows little. RPBE has no dispersion, so it binds large fragments too weakly, to the slab and to each other. A star marks what is adsorbed. Energies are electronic, with no zero-point energy unless they say so. PET-MAD ran with D3 dispersion. The slab is Mo66, with its lowest 30 atoms held, in a cell of 1.11 nm² by 25 Å, with a dipole correction. Its k-mesh is 2×2 shifted for structures and 3×3 for energies, which are extrapolated from a Gaussian smearing of 0.2 eV. Each energy had a search for lower electronic states. rev-vdW-DF2's also tested for a magnet, and the other methods have spin only where it found one. In a bond or a structure the slab's atoms are marked (s) and the layer's (l), and z is from the slab's highest atom under the layer alone. Atoms count as bonded within 1.22 times the sum of their covalent radii plus 0.1 Å, and hollows of different stacking aren't told apart. Wavenumbers are with the slab held still, so by the reduced mass the stretch of a bond to one of its atoms is too low, by up to about half where that atom is much the lighter. The layer is held still too, so the stretch of a heavy atom's bond to one of its light atoms can be several times too low. The layer's copies are spectators, and whatever the equation names is added to them. Every structure has that same count, which stay whole on the slab but are arranged anew, and its energy is taken against the layer alone, as its own search arranged it, which needn't be the lowest way. What is added can squeeze the spectators into the rest of a small cell, which can cost more than on a wide face at this coverage. Only a metal atom that is added, bare or in a complex, may bond to spectators, and not if one of its ligands is their like. Any other bond to one counts as another species, and so as another step. Whether such a layer would form, or last at a process's temperature, isn't tested here.", "the_layer_alone_in_rev-vdW-DF2": {"copies_by_their_bonds": {"Cl to 2 Mo": 5, "Cl to 3 Mo": 3}}, "known_errors": ["Against 9 binding energies of H, O and small molecules on Ru, Rh and Ir, derived from measurements, the mean absolute error was 0.33 eV (29% of the mean size) in rev-vdW-DF2, 0.49 (43%) in r²SCAN+rVV10, 0.33 (29%) in optB88-vdW and 0.29 (25%) in RPBE. In rev-vdW-DF2, all of them were too strong. RPBE's error is mostly that of NH₃ and two alkanes, which it binds too weakly or not at all. In rev-vdW-DF2, 7 differences between them of over 0.2 eV (0.61 on average) were 25% off, and 100% had the right sign. So rev-vdW-DF2 missed our pass mark (0.2 eV and 25%, with differences under 50% off and 85% right in sign). Trends between faces are barely tested. No measured case had a halogen, a precursor or a large ligand, or was on Mo or a compound.", "That check is of clean faces. Among spectators only two values were checked, water's binding among O on Ru and CO's barrier to burning among O on Rh (with 0.44 of a layer, against the measured 0.5), and the mean absolute error was 0.18 eV (20% of the mean size) in rev-vdW-DF2, 0.33 (37%) in r²SCAN+rVV10, 0.18 (21%) in optB88-vdW and 0.27 (30%) in RPBE. These are too few for a pass.", "A lower arrangement may exist. A fragment that is no step's reactant has seldom had such a start.", "Of 161 random states and tops on covered faces, a search twice as long from another seed found one lower by over 0.1 eV for 29 (18%), by 1.12 eV at most, and only a higher one for 25. It found one for 1 of the 2 that had none.", "In 14 random cases with no spin in the narrower cells, VASP's r²SCAN+rVV10 gave the saddles' heights over their two ends within 0.008 eV of this program's on average (1.0% of their mean size), and 0.04 eV at worst."], "search": "The learned potential PET-MAD relaxed 68 starts, and then 48 changes to the lowest. Some were set aside, as it broke up (3 starts). Another learned potential relaxed the lowest again. DFT relaxed 5 of the proposed structures.", "reaction": "CH4(g) + H2O(g) → CHOH* + 2 H2(g)", "its_energy_eV": {"covered": {"rev-vdW-DF2": 1.27, "r²SCAN+rVV10": 1.31, "optB88-vdW": 1.29, "RPBE": 2.2, "range": "0.93 eV, 61% of their mean size (0.04 eV without RPBE)", "signs": "agree"}, "clean": {"rev-vdW-DF2": 0.91, "r²SCAN+rVV10": 1.03, "optB88-vdW": 0.93, "RPBE": 1.73}}, "rise_from_the_clean_face_eV": {"rev-vdW-DF2": 0.36, "r²SCAN+rVV10": 0.28, "optB88-vdW": 0.36, "RPBE": 0.47, "range": "0.19 eV, 52% of their mean size (0.08 eV without RPBE)", "signs": "agree"}, "in_rev-vdW-DF2": {"bonded": "C to 3 Mo; O to 1 Mo", "bonded_on_the_clean_face": "C to 3 Mo; O to 1 Mo", "bonds_to_the_slab_Å": {"C1–Mo(s)": [2.15, 2.33, 2.42], "O3–Mo(s)": [2.22]}, "own_bonds_Å": {"C1–H2": 1.1, "C1–O3": 1.47, "O3–H4": 0.98}, "bader_charge_e": -0.67, "bader_charges_e": {"C1": -0.28, "H2": 0.07, "O3": -1.02, "H4": 0.57}, "work_function_eV": {"the_layer_alone": 5.08, "with_it": 4.96}, "wavenumbers_cm-1": "136 208 294 320 469 632 639 769 1088 1224 2944 3507", "to_the_nearest_spectators_Å": ["H2–Cl(l) 2.71", "O3–Cl(l) 3.23", "C1–Cl(l) 3.32"], "structure_Å": "C1 0.00 0.00 0.31; H2 0.44 -0.73 1.01; O3 -0.39 1.18 1.11; H4 0.28 1.34 1.81; Mo(s) -0.90 -0.53 -1.56; Mo(s) 0.12 1.98 -0.90; Mo(s) 2.11 0.02 -0.87; Cl(l) 0.85 -3.33 1.67; Cl(l) -3.44 0.34 1.78; Cl(l) 3.03 0.48 1.57"}, "run_times": ["a search for a fragment's layers with the learned potential PET-MAD (84 atoms): 1,745 s on 16 vCPUs (AMD EPYC).", "anneals by molecular dynamics, and relaxations with a learned potential, and not DFT (74 atoms): 164 s on one shared H100.", "relaxations with a learned potential, and not DFT, 2 runs (74 to 78 atoms): 1 s each on one shared H100.", "rev-vdW-DF2 relaxation of a slab in our DFT code, 9 runs (74 to 78 atoms): 88 to 278 s each on 16 vCPUs (AMD EPYC, Intel Xeon).", "rev-vdW-DF2 single point on a slab in our DFT code, with a search for lower electronic states, 3 runs (74 to 78 atoms): 23 to 564 s each on 16 vCPUs (AMD EPYC).", "a search for a fragment's poses with the learned potential PET-MAD (70 atoms): 116 s on 16 vCPUs (AMD EPYC).", "a search for a fragment's poses among spectators with the learned potential PET-MAD (78 atoms): 335 s on 16 vCPUs (AMD EPYC).", "r²SCAN+rVV10 single point on a slab in our DFT code, with a search for lower electronic states, 2 runs (74 to 78 atoms): 201 to 441 s each on 16 vCPUs (AMD EPYC, Intel Xeon).", "optB88-vdW single point on a slab in our DFT code, with a search for lower electronic states, 2 runs (74 to 78 atoms): 78 to 106 s each on 16 vCPUs (AMD EPYC).", "RPBE single point on a slab in our DFT code, with a search for lower electronic states, 2 runs (74 to 78 atoms): 45 to 65 s each on 16 vCPUs (AMD EPYC).", "rev-vdW-DF2 force constants of an adsorbate by finite differences in our DFT code (78 atoms): 1,554 s on 16 vCPUs (Intel Xeon)."]}